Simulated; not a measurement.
{"formula": "Al2O3", "space_group": "Pna2_1", "property": "relaxed structure and formation energy", "method": {"name": "r²SCAN", "program": "dft", "known_error": "On oxides and halides in our tests, it missed measured formation enthalpies by 0.07 eV per atom and volumes by 1% on average. Its competing phases and elements may have used one too. Put on one zero, their energies agreed within 0.13 meV per atom in nine of ten, but about one magnetic run in fifty ended in another state."}, "notes": ["A learned potential took the relaxation's first steps, and DFT finished it. No distortion of lower symmetry was looked for, except any that an order of spins or orbitals brings, so the crystal may be unstable against one.", "The hull is built from a list of measured and predicted phases of these elements, in the same method. Most of those were relaxed by a learned potential and then loosely by DFT, which in a few left the potential's cell as it was.", "A label such as Al1 counts that element's sites, in the structure's order.", "The formation energy is relative to fcc Al and O₂ molecules.", "A real form can lie above another if it is made at high pressure or temperature. DFT can also misrank two forms, as r²SCAN puts rutile above anatase, and hcp Co above bcc.", "The gap in r²SCAN is typically 20 to 30% too narrow, by our tests."], "values": {"formation_energy_eV_per_atom": -3.284, "energy_above_hull_meV_per_atom": 25, "cohesive_energy_eV_per_atom": 6.42, "band_gap_eV": 5.99, "gap_is_direct": true, "least_direct_gap_eV": 5.99, "density_g_per_cm3": 3.77, "volume_Å3_per_atom": 8.98, "magnetic_order": "none", "dimensions_of_bonding": 3, "is_polar": true, "nearest_neighbours_Å": {"Al–O": 1.74}, "neighbours": {"Al1 and Al3": "6 O at 1.81 to 2.24 Å [AlO₆ octahedron, uneven bonds, angles 76 to 102°]", "Al2": "6 O at 1.80 to 1.95 Å [AlO₆ octahedron, angles 82 to 99°]", "Al4": "4 O at 1.74 to 1.78 Å [AlO₄ tetrahedron, angles 104 to 118°]", "O1": "5 Al at 1.90 to 2.24 Å", "O2 and O6": "4 Al at 1.77 to 2.00 Å", "O3": "3 Al (1 at 1.74, 1 at 1.76 and 1 at 1.86 Å)", "O4 and O5": "3 Al at 1.80 to 1.83 Å"}, "shortest_distances_of_other_pairs_Å": {"Al–Al": 2.84}, "lowest_mixture_of_other_formulas": [{"formula": "Al5O8", "space_group": "P6_3mc", "share_of_atoms": 0.975, "formation_energy_eV_per_atom": -3.071, "structure_is_from": "the Materials Project"}, {"formula": "Al", "share_of_atoms": 0.025}], "energy_above_that_mixture_meV_per_atom": -289}, "measured": ["Measured at an unlisted temperature: a = 4.844 Å, b = 8.330 Å and c = 8.955 Å (Ollivier et al., Journal of Materials Chemistry, 1997; COD 1000442). The relaxed volume is 0.6% smaller. In the measured cell, the relaxed fractional coordinates put every atom within 0.10 Å of its measured place.", "Measured on Al2O3 (phase not stated): band gap 8.7 eV (approximate value).", "Measured on Al2O3 (α, R-3c): band gap 8.8 eV (300 K).", "Measured on Al2O3 (phase not stated): band gap 9.0 eV (approximate).", "Measured on Al2O3 (sapphire, R-3c): band gap 9.25 eV.", "Measured on Al2O3 (sapphire, R-3c): band gap 8.86 eV (perpendicular orientation).", "Measured on Al2O3 (α (sapphire), R-3c): band gap 8.8 eV.", "Measured on Al2O3 (phase not stated): cohesive energy 6.389 eV per atom (atomization enthalpy at 298 K, thermochemical cycle).", "Measured on Al2O3 (rhombohedral, R-3c): cohesive energy 6.38 eV per atom (atomization enthalpy at 298 K, thermochemical cycle).", "Measured on Al2O3 (phase not stated): cohesive energy 6.386 eV per atom (heats of formation).", "Measured: density 3.72 g/cm³ (κ).", "Measured: formation enthalpy -397 kcal/mol, or -3.44 eV/atom (κ, 298 K).", "Measured: formation enthalpy -1666.5 kJ/mol, or -3.4544 eV/atom (κ, 298 K).", "Measured: volume 9.03 Å³/atom (diffraction).", "Measured: volume 8.97 Å³/atom (diffraction)."], "structure": {"cell": {"a": 4.837, "b": 8.312, "c": 8.937}, "sites": [["Al", "4a", 0.1732, 0.0305, 0], ["Al", "4a", 0.1837, 0.66, 0.0098], ["Al", "4a", 0.1861, 0.346, 0.7881], ["Al", "4a", 0.177, 0.3476, 0.2007], ["O", "4a", 0.0204, 0.8243, 0.1288], ["O", "4a", 0.0216, 0.4881, 0.6353], ["O", "4a", 0.0186, 0.1685, 0.1411], ["O", "4a", 0.1567, 0.6686, 0.3742], ["O", "4a", 0.157, 0.999, 0.4054], ["O", "4a", 0.1567, 0.3388, 0.3997]], "relaxed_in": "r²SCAN", "before_relaxation": {"source": "a measured one from the Crystallography Open Database", "space_group": "Pna2_1", "cell": {"a": 4.844, "b": 8.33, "c": 8.955}, "sites": [["Al", "4a", 0.1677, 0.0304, 0], ["Al", "4a", 0.1787, 0.6584, 0.0007], ["Al", "4a", 0.1846, 0.3432, 0.7875], ["Al", "4a", 0.1885, 0.3511, 0.1979], ["O", "4a", 0.0145, 0.8272, 0.1219], ["O", "4a", 0.0248, 0.4908, 0.6299], ["O", "4a", 0.0283, 0.1647, 0.1388], ["O", "4a", 0.1392, 0.6699, 0.3669], ["O", "4a", 0.164, 0.9992, 0.4007], ["O", "4a", 0.171, 0.3313, 0.3934]]}}, "notes_on_the_results": {"notes": ["Through its 4 to 6 O, each Al shares edges with 0 to 7 Al, and corners with 5 to 10 Al (Al–O–Al 113 to 168°).", "The crystal lies 25 meV per atom above another structure of this formula, a measured one (COD 2300448) in space group R-3c. That structure has a formation energy of −3.308 eV per atom and 8.5 Å³ per atom, and is listed with 10 atoms in its primitive cell. On its own mesh of k-points, that structure's gap is 7.1 eV in r²SCAN.", "The relaxed crystal is itself among the listed phases, one from the Materials Project, and the Materials Project or the COD lists a sample in its space group.", "No moments survive from a start with parallel spins.", "The band gap is direct, at Γ."]}, "run_times": {"relaxation_and_ground_state": ["The learned potential PET-MAD, first guess at the structure, which DFT may not use (40 atoms): 15 s on 4 vCPUs (AMD EPYC).", "r²SCAN single point (40 atoms, 24 k-points, spin-polarised): 28 s on 4 vCPUs (AMD EPYC).", "r²SCAN single point (40 atoms, 108 k-points): 15 s on 16 vCPUs (AMD EPYC).", "r²SCAN relaxation (40 atoms, 24 k-points, 5 steps): 10 s on 16 vCPUs (AMD EPYC).", "r²SCAN single point with band energies (40 atoms, 24 k-points, bands at 52 k-points): 15 s on 16 vCPUs (AMD EPYC).", "r²SCAN single point with band energies (40 atoms, 24 k-points, bands at 4 k-points): 20 s on 4 vCPUs (AMD EPYC).", "Together these used 15 vCPU-minutes."]}}